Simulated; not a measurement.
{"formula": "Rb2Co(SeO4)2·6H2O", "space_group": "P2_1/c", "property": "orbital make-up of the electronic states", "method": {"name": "r²SCAN+U (U = 2.3 eV on Co), with Löwdin's projections of the states", "program": "our DFT code", "known_error": "In our tests on eleven compounds of Cr to Ni, VASP's U, which acts on other orbitals than our DFT code's, gave the d states 1 to 9 points more of the valence edge, in one made the lowest empty state another band's, and moved the d states' centre up by up to 0.4 eV and the anion's p down by up to 0.6 in the five where those were compared, while another choice of orbitals often changes a share by 10 to 60% of itself."}, "notes": ["Our DFT code projects the states on free atoms' orbitals, made orthogonal by Löwdin's method, and our own script averages over energy, so counts and shares are approximate.", "A shell's centre is the mean energy of the middle 80% of its filled states, over all its element's atoms, and its marks are the means around their 10% and 90% points. Its count includes its share of the bonds, so a formally empty shell has one too.", "What a shell has below the lowest energy that is counted, as in the 2s bands of N, O and F, is left out, so its count can be short.", "Energies are from the valence-band top, and states are counted down to −12 eV, or −17 for Rb 4p. A shell may have gaps between its marks, so its centre is a mean and needn't be a level. Weight in a distant band can pull a mark far out, and the centre too.", "The U lowers the filled states of the shell that it acts on and raises the empty ones, so these figures depend on its size.", "The shares of the highest filled and the lowest empty state are means over any states that are degenerate with them. Those within 0.3 eV can differ, since a flatter band nearby can outweigh that state.", "The rest of the states lies in shells that aren't named, such as most elements' outer s, or in no orbital, as between the atoms. At the lowest empty state it is so large that the named shells are a poor description. Most metals' empty p shells aren't projected on, so their neighbours' counts and shares take in part of that weight.", "These states are calculated without spin–orbit coupling, which would split Rb 4p and Se 4p.", "The remaining notes are on the crystal's structure and ground state.", "In our tests on oxides, the gap in r²SCAN with a U missed measured ones by 0.5 eV on average, and was about as often too wide as too narrow.", "r²SCAN+U can choose the wrong magnetic order, or give one to a crystal that really has none."], "caution": "The crystal's structure or ground state is in some doubt; see the notes after the results.", "structure": {"cell": {"a": 6.372, "b": 12.54, "c": 9.337, "beta": 104.7}, "sites": [["Rb", "4e", 0.3377, 0.1583, 0.6345], ["Co", "2a", 0, 0, 0], ["H", "4e", 0.0105, 0.6852, 0.6472], ["H", "4e", 0.0765, 0.5952, 0.7673], ["H", "4e", 0.092, 0.1239, 0.2447], ["H", "4e", 0.3133, 0.0862, 0.2128], ["H", "4e", 0.3287, 0.6391, 0.5264], ["H", "4e", 0.333, 0.5593, 0.3981], ["Se", "4e", 0.2733, 0.636, 0.0935], ["O", "4e", 0.0195, 0.1108, 0.8311], ["O", "4e", 0.0414, 0.6787, 0.122], ["O", "4e", 0.1644, 0.1095, 0.1659], ["O", "4e", 0.2308, 0.5656, 0.9406], ["O", "4e", 0.2913, 0.5658, 0.4921], ["O", "4e", 0.4017, 0.5599, 0.2326], ["O", "4e", 0.4304, 0.739, 0.0845]], "relaxed_in": "r²SCAN+U (U = 2.3 eV on Co)", "starting_structure": "a measured one from the Crystallography Open Database"}, "values": {"filled_shells": {"Rb 4p": {"electrons_per_atom": 6.0, "centre_eV": -9.02, "lower_mark_eV": -9.1, "upper_mark_eV": -8.9}, "Co 3d": {"electrons_per_atom": 7.2, "centre_eV": -1.92, "lower_mark_eV": -5.0, "upper_mark_eV": -0.1}, "H 1s": {"electrons_per_atom": 0.4, "centre_eV": -7.5, "lower_mark_eV": -8.5, "upper_mark_eV": -4.7}, "Se 4p": {"electrons_per_atom": 1.4, "centre_eV": -5.77, "lower_mark_eV": -6.9, "upper_mark_eV": -4.5}, "O 2p": {"electrons_per_atom": 5.0, "centre_eV": -3.49, "lower_mark_eV": -7.5, "upper_mark_eV": -1.3}}, "shares_within_0.3_eV_of_the_valence_band_top_percent": {"Co 3d": 88, "O 2p": 10, "the rest": 1}, "shares_within_0.3_eV_of_the_conduction_band_bottom_percent": {"Co 3d": 83, "O 2p": 5, "H 1s": 2, "the rest": 10}, "shares_of_the_highest_filled_state_percent": {"Co 3d": 85, "O 2p": 13, "the rest": 1}, "shares_of_the_lowest_empty_state_percent": {"O 2p": 20, "H 1s": 7, "the rest": 73}, "other_spins_edge_below_the_valence_band_top_eV": 0.37, "other_spins_edge_above_the_conduction_band_bottom_eV": 0.02, "top_and_bottom_have_opposite_spins": true}, "ground_state": {"method": "r²SCAN+U", "program": "our DFT code", "energy_above_hull_meV_per_atom": 0, "magnetic_order": "ferromagnetic", "kind_of_order_is_decided_in_this_method": false}, "notes_on_the_results": {"notes": ["The highest energy at which Rb 4p holds most of the states is −8.90 eV, and the next band begins 0.75 eV above that.", "The remaining notes are on the crystal's structure and ground state.", "The magnetic order is undecided, since the lowest states are too close to rank with confidence.", "The electrons with a U may settle in several states, and this is the lowest that a search found in this cell."]}, "run_times": {"this_property": ["Our DFT code, r²SCAN+U single point with density of states (62 atoms, 36 k-points, 270-point k-mesh for the density of states, spin-polarised): 5.6 min on 16 vCPUs (AMD EPYC)."]}}